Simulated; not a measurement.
{"formula": "BeSnAsP", "space_group": "I2_12_12_1", "property": "point defect", "of": {"defect": "O on P's site"}, "method": {"name": "r²SCAN supercell at one k-point, searched from several starting structures in PBEsol, corrected for its size, and set against HSE06's band edges", "program": "VASP 6.6.1, with our DFT code for the band edges and the permittivity, and pydefect 0.10.1 for the correction"}, "notes": ["Charges from +1 to −3 were calculated, in a supercell of 48 atoms whose images lie 10.3 Å apart. There, at one mean-value k-point, away from Γ, VASP relaxed 20 defect structures with PBEsol, and then, with r²SCAN, the best at each charge that the defect held. A relaxation stops, often at its first step in the second functional, once it is predicted to gain under 4 meV more in the first or 8 meV in the second, and that gain is counted. One that runs out of steps may have up to 50 meV left. The size correction (after Kumagai and Oba) uses a static permittivity of 12.4 to 12.6 by axis.", "O₂ is taken as no richer than at 1000 K and 1 bar, and all else is at 0 K."], "caution": "Some of these results are doubtful; see the notes after them.", "structure": {"cell": {"a": 5.509, "b": 5.508, "c": 11.087}, "sites": [["Be", "4c", 0, 0.25, 0.1321], ["Sn", "4c", 0, 0.25, 0.6268], ["As", "4b", 0.25, 0.443, 0], ["P", "4a", 0.2026, 0, 0.25]], "relaxed_in": "r²SCAN", "starting_structure": "a calculated one from the Open Quantum Materials Database"}, "values": {"host_band_gap_eV": 1.38, "stable_charges": [1, -1, -2], "further_charges_may_be_stable": true, "transition_levels": [{"charges": "+1/-1", "above_valence_band_eV": 0.15, "below_conduction_band_eV": 1.22}, {"charges": "-1/-2", "above_valence_band_eV": 1.21, "below_conduction_band_eV": 0.17}], "formation_energy_with_fermi_level_at_valence_band_top_eV": {"+1": 3.45, "0": 3.63, "-1": 3.75, "-2": 4.96, "-3": 6.46}, "formation_energy_with_fermi_level_in_mid_gap_eV": 3.06, "growth_for_these_energies": {"favours_the_defect": "most", "chemical_potentials_from_elements_at_0_K_eV": {"O": -5.26, "P": -0.25}, "in_equilibrium_with": ["the phases into which the crystal would decompose, in its place", "elemental Sn", "solid BeP₂ from the Materials Project", "solid BeSnAs₂ from the Materials Project", "solid SnAs (structure by analogy)", "solid BeO from the Materials Project"]}, "unpaired_electrons": {"+1": 0, "-1": 0, "-2": 1}, "capture_of_a_carrier": {"charge_before": 1, "captures": "electron", "zero_phonon_line_eV": 1.2, "relaxation_energy_eV": 0.36, "mean_phonon_energy_meV": 28, "huang_rhys_factor": 12.6, "classical_barrier_to_nonradiative_capture_eV": 0.49, "emission_peak_if_radiative_eV": 0.84, "emission_width_at_300_K_eV": 0.34}}, "ground_state": {"method": "r²SCAN", "program": "our DFT code", "energy_above_hull_meV_per_atom": 8, "magnetic_order": "none"}, "notes_on_the_results": {"notes": ["Aligned by the mean electrostatic potential, HSE06's valence-band top lies 0.23 eV below r²SCAN's, and its conduction-band bottom 0.15 eV above r²SCAN's, whose gap is 0.99 eV with the supercell's settings. These values leave out spin–orbit coupling, which narrows the ground state's gap by 0.04 eV. Unless it is said below, a deep level stays put while those edges move, so its depth changes by that edge's shift.", "The level (+1/−1) takes more than one electron at once, but there the charge 0 lies 0.03 eV higher, so near that a negative U isn't shown.", "At a charge of +1, it has 2 Be at 1.64 Å and 1 Sn at 2.33 Å, where P had 2 Be at 2.20 Å and 2 Sn at 2.54 Å (of which 1 Sn is now 3.04 Å away), and lies 0.3 Å off the site. At a charge of −1, it has 2 Be at 1.53 Å, where P had 2 Be at 2.20 Å and 2 Sn at 2.54 Å (of which 2 Sn are now 2.82 Å away), and lies 0.8 Å off the site. At a charge of −2, with one unpaired electron and 61% of the atoms' spin on two Sn and two As, it has 2 Be at 1.52 Å, where P had 2 Be at 2.20 Å and 2 Sn at 2.54 Å (of which 2 Sn are now 2.89 Å away), and lies 0.9 Å off the site.", "These energies put the crystal 8 meV per atom above its competing phases of other formulas, which is within the functional's error, so it is taken as level with them, which narrows the chemical potentials' range or fixes them.", "At a charge of +1 the defect can capture an electron from the conduction-band bottom, which frees 1.20 eV. The atoms then move, by 5.0 amu^½ Å in mass-weighted distance, and give 0.36 eV to phonons, so the emission peaks at 0.84 eV. Of that relaxation, 0.03 eV is the correction for the cell's size, mostly for the ions' polarisation beyond it. The motion and its forces are only those within the cell. By the forces that set off that motion, the phonons' mean energy is 28 meV, and so the Huang–Rhys factor is 13. That makes the band 0.24 eV wide at half its height in the cold, and 0.34 eV at 300 K. The two states' parabolas cross 0.49 eV up, which is the classical barrier to capture without light. Any error in HSE06's gap passes into these energies. This capture is at the level (+1/0), 0.18 eV above the valence-band top and 1.20 eV below the conduction-band bottom. That isn't among the levels above, since the state at a charge of 0 misses being stable by 0.03 eV where it comes nearest. In that state, with one unpaired electron and 43% of the atoms' spin on one Sn and one O, it has 2 Be at 1.61 Å and 1 Sn at 2.32 Å, where P had 2 Be at 2.20 Å and 2 Sn at 2.54 Å (of which 1 Sn is now 2.98 Å away), and lies 0.5 Å off the site. Stiff modes rule the phonons' mean energy, so the Huang–Rhys factor is a lower bound. In our tests in GaN, this method's emission peaks were 0.15 to 0.9 eV too low.", "That near the conduction-band bottom, and at so high a charge, (−1/−2) may not lie in the gap at all, given the error of the correction for the cell's size.", "These further numbers aren't settled. At a charge of 0 the search for a trapped hole found one that is bound by 0.03 eV, but only 15% of it lies on its leading atom. The distortion that traps the hole costs 0.33 eV, so that its light would peak at 1.02 eV.", "The size correction reaches 1.7 eV, so the energy at a charge of −3 is less sure. Only the nearest neighbours are listed, so longer bonds may be left out.", "The remaining notes are on the crystal's structure and ground state.", "At its size, the gap in r²SCAN is typically 20 to 40% too narrow, by our tests, and can be under half the real one."], "on_the_method": {"known_error": "Twenty donors' levels were 0.15 eV from measured ones on average, but the seven deeper than 0.1 eV were 0.4 off and the worst 1.4; formation energies were 0.5 eV off for Schottky and Frenkel pairs, nearly all in halides, and a like calculation of neutral oxygen vacancies was 0.8 eV off."}}, "run_times": {"this_property": ["Our DFT code, r²SCAN single point (8 atoms, 48 k-points): 8 s on 4 vCPUs (AMD EPYC).", "Our DFT code, HSE06 single point with band energies (8 atoms, 5×5×5 k-mesh, bands at 4 k-points): 99 s on 16 vCPUs (AMD EPYC).", "Our DFT code, r²SCAN single point with band energies (8 atoms, 128 k-points, bands at 4 k-points): 10 s on 4 vCPUs (AMD EPYC).", "Our DFT code, r²SCAN DFPT Γ-point phonons, permittivity and Born charges with their ground state (8 atoms, 128 k-points, 432-point k-mesh for the density and further k-points of its own for the field's response): 3.2 min on 16 vCPUs (AMD EPYC).", "pydefect, finite-size charge corrections, 24 runs: 1 to 3 s each on 4 vCPUs, summing to 49 s.", "Its runs, timed or not, include those on the perfect crystal, and any on an element, but not those behind its hull of competing phases."]}}